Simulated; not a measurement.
{"formula": "CaGeSiO5", "space_group": "C2/c", "property": "phonon spectrum", "method": {"name": "harmonic phonons by finite displacements in r²SCAN", "program": "The DFT code for the forces and phonopy 4.13 for the interpolation, with our own scripts for the force constants and sums", "known_error": "In our tests of r²SCAN on insulators without moments, the highest optical frequency at Γ, without any longitudinal shift, was typically 1.3% from the measured one (91 crystals) and the entropy at 298 K 1.2% (62), with nine in ten within about 6 and 4%, but one soft polar mode was 30% too low."}, "notes": ["The force constants are from frozen waves at 6 distinct wavevectors, on a superlattice that is at least 10 Å across.", "The LO–TO splitting is from Born charges and ε∞ found by perturbation theory with r²SCAN.", "The optical frequencies at Γ are without the shift of the longitudinal modes.", "The sums over the modes are given whether or not the crystal survives to each temperature, and leave out anharmonicity and thermal expansion.", "An instability between the calculated wavevectors could be missed, as could a weak one to a uniform strain.", "The Debye temperature is that of a Debye spectrum with the same mean frequency, and can lie far from the usual one, which rests on the sound waves.", "The dispersion's lines are in the reciprocal axes of the conventional cell, and run from Γ up to the wave that doubles the primitive cell. A point with * is interpolated, which is least sure for the lowest branches, and can make a real mode imaginary. At ζ = 0 the longitudinal modes have their shift for that direction.", "Wavevectors q are in the reciprocal axes of the conventional cell. After ≡ comes the shortest equivalent one.", "The remaining notes are on the crystal's structure and ground state.", "The gap in r²SCAN is typically 20 to 30% too narrow, by our tests."], "structure": {"cell": {"a": 6.483, "b": 8.606, "c": 6.767, "beta": 113.52}, "sites": [["Ca", "4e", 0, 0.3326, 0.25], ["Ge", "4a", 0, 0, 0], ["Si", "4e", 0, 0.6843, 0.25], ["O", "4e", 0, 0.0714, 0.25], ["O", "8f", 0.1014, 0.2063, 0.6121], ["O", "8f", 0.1887, 0.433, 0.9148]], "relaxed_in": "r²SCAN", "starting_structure": "a calculated one from the Open Quantum Materials Database"}, "values": {"has_imaginary_modes": false, "highest_frequency_cm-1": 1023, "optical_frequencies_at_gamma_cm-1": [95, 122, 145, 181, 193, 200, 234, 244, 245, 272, 286, 291, 298, 307, 312, 337, 338, 339, 339, 342, 372, 374, 380, 385, 453, 457, 488, 488, 519, 538, 551, 553, 560, 584, 598, 740, 812, 866, 878, 881, 887, 901, 915, 918, 988], "highest_longitudinal_frequency_at_gamma_cm-1": 1022, "frequencies_at_zone_boundary_cm-1": {"q = (1/2, 1/2, 0)": [82, 114, 124, 147, 155, 182, 187, 197, 213, 226, 236, 255, 261, 267, 275, 293, 297, 301, 312, 329, 338, 346, 366, 387, 391, 394, 403, 436, 480, 483, 484, 533, 542, 561, 566, 574, 578, 622, 755, 812, 869, 874, 880, 904, 918, 930, 952, 1017], "q = (1/2, 1/2, 1/2)": [87, 122, 140, 145, 164, 176, 191, 207, 220, 228, 241, 243, 261, 276, 282, 288, 296, 302, 323, 331, 340, 360, 370, 371, 383, 397, 406, 411, 462, 487, 491, 518, 536, 562, 571, 583, 591, 598, 774, 804, 870, 875, 885, 894, 916, 921, 957, 1023], "q = (0, 0, 1/2)": [89, 89, 109, 109, 165, 165, 187, 187, 243, 243, 245, 245, 272, 272, 289, 289, 304, 304, 331, 331, 345, 345, 362, 362, 380, 380, 444, 444, 458, 458, 505, 505, 553, 553, 567, 567, 586, 586, 790, 790, 872, 872, 893, 893, 912, 912, 998, 998], "q = (1, 0, 0) ≡ (0, 1, 0)": [95, 102, 121, 157, 173, 179, 195, 197, 216, 217, 266, 268, 274, 285, 285, 297, 298, 309, 328, 331, 339, 352, 357, 363, 376, 392, 394, 423, 475, 491, 511, 531, 539, 551, 566, 567, 598, 612, 736, 812, 868, 870, 877, 898, 926, 943, 964, 1018], "q = (1, 0, 1/2) ≡ (0, 1, 1/2)": [122, 122, 156, 156, 170, 170, 199, 199, 223, 223, 252, 252, 280, 280, 291, 291, 311, 311, 325, 325, 343, 343, 357, 357, 384, 384, 411, 411, 485, 485, 519, 519, 541, 541, 569, 569, 592, 592, 778, 778, 876, 876, 883, 883, 928, 928, 995, 995]}, "dispersion_cm-1": {"(ζ, 0, 0)": {"ζ = 0": [0, 0, 0, 95, 124, 145, 181, 193, 200, 234, 245, 250, 272, 287, 298, 304, 312, 337, 338, 339, 339, 342, 370, 372, 380, 385, 424, 453, 457, 488, 519, 519, 538, 551, 553, 581, 584, 598, 740, 813, 866, 878, 887, 901, 913, 918, 988, 998], "ζ = 1/2*": [88, 117, 123, 129, 139, 188, 195, 205, 218, 219, 236, 237, 270, 280, 285, 294, 295, 317, 319, 339, 348, 351, 358, 375, 378, 386, 396, 433, 481, 484, 507, 516, 531, 542, 572, 572, 598, 610, 756, 812, 865, 885, 891, 901, 907, 924, 982, 995], "ζ = 1": [95, 102, 121, 157, 173, 179, 195, 197, 216, 217, 266, 268, 274, 285, 285, 297, 298, 309, 328, 331, 339, 352, 357, 363, 376, 392, 394, 423, 475, 491, 511, 531, 539, 551, 566, 567, 598, 612, 736, 812, 868, 870, 877, 898, 926, 943, 964, 1018]}, "(0, ζ, 0)": {"ζ = 0": [0, 0, 0, 95, 122, 145, 181, 194, 200, 234, 244, 245, 276, 286, 291, 299, 307, 312, 337, 338, 339, 342, 372, 374, 378, 385, 407, 453, 482, 488, 507, 519, 550, 551, 553, 560, 598, 636, 740, 812, 866, 881, 886, 887, 901, 915, 988, 1022], "ζ = 1/2*": [54, 82, 113, 119, 168, 169, 194, 204, 219, 220, 238, 250, 257, 275, 276, 284, 298, 308, 330, 339, 348, 358, 362, 367, 382, 397, 405, 444, 480, 482, 509, 531, 537, 554, 564, 575, 580, 628, 737, 812, 867, 873, 886, 891, 919, 922, 976, 1022], "ζ = 1": [95, 102, 121, 157, 173, 179, 195, 197, 216, 217, 266, 268, 274, 285, 285, 297, 298, 309, 328, 331, 339, 352, 357, 363, 376, 392, 394, 423, 475, 491, 511, 531, 539, 551, 566, 567, 598, 612, 736, 812, 868, 870, 877, 898, 926, 943, 964, 1018]}, "(0, 0, ζ)": {"ζ = 0": [0, 0, 0, 95, 133, 145, 181, 193, 203, 234, 245, 245, 272, 291, 298, 299, 312, 337, 337, 339, 339, 342, 368, 372, 380, 385, 386, 453, 457, 488, 519, 527, 538, 551, 553, 563, 584, 598, 740, 848, 866, 878, 887, 891, 901, 918, 988, 1003], "ζ = 1/4*": [46, 63, 108, 108, 129, 160, 172, 196, 222, 235, 243, 246, 277, 284, 293, 297, 309, 319, 320, 340, 348, 351, 364, 366, 377, 380, 410, 454, 455, 475, 504, 527, 542, 552, 562, 565, 583, 594, 754, 829, 867, 879, 884, 896, 905, 917, 991, 1002], "ζ = 1/2": [89, 89, 109, 109, 165, 165, 187, 187, 243, 243, 245, 245, 272, 272, 289, 289, 304, 304, 331, 331, 345, 345, 362, 362, 380, 380, 444, 444, 458, 458, 505, 505, 553, 553, 567, 567, 586, 586, 790, 790, 872, 872, 893, 893, 912, 912, 998, 998]}}, "density_of_states": {"bin_width_cm-1": 100, "percent_of_modes": [2, 13, 19, 20, 9, 14, 1, 3, 9, 7, 2]}, "mean_frequency_cm-1": 455, "mean_frequency_by_element_cm-1": {"Ca": 225, "Ge": 281, "Si": 591, "O": 509}, "debye_temperature_of_the_mean_frequency_K": 874, "widest_gap_cm-1": 100, "branch_groups": [{"branches": 38, "range_cm-1": [0, 636], "kinetic_energy_percent": {"O": 59, "Ca": 16, "Ge": 15}}, {"branches": 8, "range_cm-1": [736, 945], "kinetic_energy_percent": {"O": 76, "Si": 22}}, {"branches": 2, "range_cm-1": [952, 1023], "kinetic_energy_percent": {"O": 67, "Si": 31}}], "zero_point_energy_meV_per_atom": 84.7, "vibrational_free_energy_meV_per_atom": {"50 K": 85, "100 K": 84, "200 K": 78, "298 K": 66, "600 K": -4, "1000 K": -149}, "vibrational_entropy_J_per_K_mol_atoms": {"50 K": 0.5, "100 K": 2.7, "200 K": 8.9, "298 K": 14.9, "600 K": 28.7, "1000 K": 40.5}, "isochoric_heat_capacity_J_per_K_mol_atoms": {"50 K": 1.4, "100 K": 5.5, "200 K": 12.7, "298 K": 16.9, "600 K": 22.1, "1000 K": 23.8}, "isochoric_specific_heat_at_298_K_J_per_g_K": 0.613, "mean_on_site_force_constant_N_per_m": {"Ca": 148, "Ge": 435, "Si": 717, "O": 303}, "rms_displacement_along_one_axis_at_298_K_Å": {"Ca": 0.086, "Ge": 0.056, "Si": 0.056, "O": 0.073}, "rms_displacement_along_one_axis_at_0_K_Å": {"Ca": 0.049, "Ge": 0.033, "Si": 0.038, "O": 0.053}, "rms_displacement_by_axis_at_298_K_Å": {"Ca": {"a": 0.091, "b": 0.063, "c": 0.113}, "Ge": {"a": 0.059, "b": 0.056, "c": 0.052}, "Si": {"a": 0.056, "b": 0.054, "c": 0.059}, "O": {"a": 0.075, "b": 0.069, "c": 0.076}}}, "ground_state": {"method": "r²SCAN", "program": "dft", "energy_above_hull_meV_per_atom": 0, "magnetic_order": "none"}, "notes_on_the_results": {"notes": ["The zone's boundary is listed only where a wave doubles the cell. The softest mode there has 48% of its kinetic energy on Ca, 24% on Ge and 22% on O, and moves the atoms mostly along c. Ca moves furthest."]}, "run_times": {"this_property": ["r²SCAN single point, 31 runs (16 atoms, 64 k-points): 14 to 21 s each on 4 vCPUs (AMD EPYC), summing to 9.4 min.", "r²SCAN single point, 92 runs (32 atoms, 32 k-points): 8 to 20 s each on 16 vCPUs, summing to 17 min.", "r²SCAN DFPT permittivity and Born charges with their ground state (16 atoms, 63 k-points, further k-points of its own for the field's response): 14 s on 16 vCPUs (AMD EPYC).", "phonopy, phonon spectrum and thermal properties from given force constants (16 atoms): 5 s on 4 vCPUs (AMD EPYC).", "phonopy, phonon density of states from given force constants (16 atoms): 3 s on 4 vCPUs (AMD EPYC).", "phonopy, phonon dispersion from given force constants (16 atoms): 2 s on 4 vCPUs (AMD EPYC).", "Together these used 5.2 vCPU-hours."]}}